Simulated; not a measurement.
{"formula": "Mg2ZnAs2", "space_group": "Ibam", "property": "spin–orbit splittings at the band edges", "method": {"name": "r²SCAN with spin–orbit coupling", "program": "dft", "known_error": "In our tests on 11 semiconductors with no atom heavier than tellurium, r²SCAN's split-off energies were typically 5% under the measured ones (in Carrier and Wei, arXiv:cond-mat/0403409), while its gaps are usually too narrow, and its spin splittings have had only one test against measurement (Sakano et al., arXiv:1205.3005)."}, "notes": ["The bands, and so the gap, were made self-consistent with spin–orbit coupling, with no atom moved.", "The crystal has an inversion, which with time reversal keeps every level twofold, so no band's spins are split.", "Coordinates of k are in the reciprocal axes of the conventional cell."], "caution": "The crystal's structure or ground state is in some doubt; see the notes after the results.", "structure": {"cell": {"a": 6.477, "b": 11.012, "c": 5.532}, "sites": [["Mg", "8j", 0.1549, 0.368, 0], ["Zn", "4a", 0, 0, 0.25], ["As", "8j", 0.242, 0.1299, 0]], "relaxed_in": "r²SCAN", "starting_structure": "a guess, made by putting other elements into another crystal's structure, and relaxing or resizing it with learned potentials"}, "values": {"r²SCAN_gap_without_the_coupling_eV": 0.25, "r²SCAN_gap_with_the_coupling_eV": 0.23, "valence_top_at": "Γ", "conduction_bottom_at": "near k = (0, 0.17, 0)", "valence_spin_splitting_meV": 0, "valence_spin_splitting_coefficient_α_eV_Å": 0, "conduction_spin_splitting_meV": 0, "conduction_spin_splitting_coefficient_α_eV_Å": 0}, "ground_state": {"method": "r²SCAN", "program": "dft", "energy_above_hull_meV_per_atom": 83, "magnetic_order": "none"}, "notes_on_the_results": {"notes": ["Without the coupling, neither edge is a threefold level that lies clear of the other bands, so no split-off energy is given.", "The remaining notes are on the crystal's structure and ground state.", "Another structure of this formula, one from the Materials Project in space group P3m1, lies 74 meV per atom below the crystal.", "In r²SCAN, a gap as narrow as this crystal's is often half the real one, or less."]}, "run_times": {"this_property": ["r²SCAN+SOC single point with band energies (10 atoms, 75 k-points, with a search for the band edges over many further k-points): 14 s on 16 vCPUs (AMD EPYC)."]}}